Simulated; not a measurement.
{"formula": "Y2O2(O2)", "space_group": "C2/m", "property": "point defect", "of": {"defect": "Cl on O's site", "site": ["O", "4i", 0.4104, 0, 0.559]}, "method": {"name": "r²SCAN supercell at one k-point, searched from several starting structures in PBEsol, corrected for its size, and set against HSE06's band edges", "program": "VASP 6.6.1, with our DFT code for the band edges and the permittivity, and pydefect 0.10.1 for the correction", "known_error": "Twenty donors' levels were 0.15 eV from measured ones on average, but the seven deeper than 0.1 eV were 0.4 off and the worst 1.4; formation energies were 0.5 eV off for Schottky and Frenkel pairs, nearly all in halides, and a like calculation of neutral oxygen vacancies was 0.8 eV off."}, "notes": ["The remaining notes are on the crystal's structure and ground state.", "The gap in r²SCAN is typically 20 to 30% too narrow, by our tests."], "caution": "Some of these results are doubtful; see the notes after them.", "structure": {"cell": {"a": 6.697, "b": 3.751, "c": 6.188, "beta": 96.79}, "sites": [["Y", "4i", 0.1875, 0, 0.2294], ["O", "4i", 0.1477, 0, 0.8546], ["O", "4i", 0.4104, 0, 0.559]], "relaxed_in": "r²SCAN", "starting_structure": "a calculated one from the Open Quantum Materials Database"}, "values": {"host_band_gap_eV": 5.74, "stable_charges": [1, 0, -1], "transition_levels": [{"charges": "+1/0", "above_valence_band_eV": 2.08, "below_conduction_band_eV": 3.66}, {"charges": "0/-1", "above_valence_band_eV": 2.61, "below_conduction_band_eV": 3.13}], "formation_energy_with_fermi_level_at_valence_band_top_eV": {"+1": 1.6, "0": 3.68, "-1": 6.29}, "formation_energy_with_fermi_level_in_mid_gap_eV": 3.41, "growth_for_these_energies": {"chemical_potentials_from_elements_at_0_K_eV": {"Cl": -1.2, "O": -0.02}, "in_equilibrium_with": ["Cl₂ gas at 1000 K and 1 bar", "solid Y₂O₃ from the Materials Project"]}, "unpaired_electrons": {"+1": 0, "0": 1, "-1": 0}, "capture_of_a_carrier": {"charge_before": 0, "captures": "electron", "zero_phonon_line_eV": 3.13, "relaxation_energy_eV": 1.5, "mean_phonon_energy_meV": 49, "huang_rhys_factor": 30.6, "classical_barrier_to_nonradiative_capture_eV": 0.45, "emission_peak_if_radiative_eV": 1.63, "emission_width_at_300_K_eV": 0.74}}, "ground_state": {"method": "r²SCAN", "program": "our DFT code", "energy_above_hull_meV_per_atom": 1, "magnetic_order": "none"}, "notes_on_the_results": {"notes": ["Charges from +1 to −1 were calculated, in a supercell of 66 atoms whose images lie 9.6 Å apart. There, at one mean-value k-point, away from Γ, VASP relaxed ten defect structures with PBEsol, and then, with r²SCAN, the best at each charge that the defect held. A relaxation stops, often at its first step in the second functional, once it is predicted to gain under 4 meV more in the first or 8 meV in the second, and that gain is counted. One that runs out of steps may have up to 50 meV left. The size correction (after Kumagai and Oba) uses a static permittivity of 10.9 to 12.3 by axis. Of two sites it is on the one that is lowest at a charge of +1, by 0.19 eV in PBEsol. Its other charges were started only there, and on another site its levels may differ.", "Aligned by the mean electrostatic potential, HSE06's valence-band top lies 0.85 eV below r²SCAN's, and its conduction-band bottom 0.55 eV above r²SCAN's, whose gap is 4.35 eV with the supercell's settings. Unless it is said below, a deep level stays put while those edges move, so its depth changes by that edge's shift.", "At a charge of +1, it has 1 O at 1.65 Å, where O had 1 O at 1.48 Å. At a charge of 0, with one unpaired electron and 55% of the atoms' spin on one O, it has 1 O at 2.15 Å and 3 Y at 2.60 Å, where O had 1 O at 1.48 Å and 3 Y at 2.38 to 2.42 Å, and one O atom has moved 0.8 Å away from the defect's site. At a charge of −1, it has 6 O at 2.49 to 3.03 Å and 4 Y at 2.57 to 2.82 Å, where O had 6 O at 1.48 to 2.95 Å and 4 Y at 2.38 to 2.85 Å, and one O atom has moved 1.2 Å away from the defect's site.", "By these energies the crystal can't form from O₂ at 1000 K and 1 bar (−1.10 eV for O), so the growth that needs the least of that gas is taken, whether or not it is the best.", "At a charge of 0 the defect can capture an electron from the conduction-band bottom, which frees 3.13 eV. The atoms then move, by 3.5 amu^½ Å in mass-weighted distance, and give 1.50 eV to phonons, so the emission peaks at 1.63 eV. Of that relaxation, 0.36 eV is the correction for the cell's size, mostly for the ions' polarisation beyond it. The motion and its forces are only those within the cell. By the forces that set off that motion, the phonons' mean energy is 49 meV, and so the Huang–Rhys factor is 31. That makes the band 0.64 eV wide at half its height in the cold, and 0.74 eV at 300 K. The two states' parabolas cross 0.45 eV up, which is the classical barrier to capture without light. Any error in HSE06's gap passes into these energies. Stiff modes rule the phonons' mean energy, so the Huang–Rhys factor is a lower bound. The electron is taken from its band's edge, though by this method it first traps itself in this crystal, by 2.85 eV, which would lower the zero-phonon line by as much. In our tests in GaN, this method's emission peaks were 0.15 to 0.9 eV too low.", "Only the nearest neighbours are listed, so longer bonds may be left out. HSE06 often makes so wide a gap too narrow, by a few tenths of an eV or, in the widest, by over 2 eV, so levels may lie further from one edge or both than is given, and one just inside the true gap may be missed. The edges' error also passes into the formation energies of charged states, and of those with a shallow or localised carrier."]}, "run_times": {"this_property": ["Our DFT code, r²SCAN single point (6 atoms, 120 k-points): 5 s on 4 vCPUs (AMD EPYC).", "Our DFT code, HSE06 single point with band energies (6 atoms, 75 k-points, bands at 10 k-points): 27 s on 16 vCPUs (AMD EPYC).", "Our DFT code, r²SCAN single point with band energies (6 atoms, 240 k-points, bands at 4 k-points): 6 s on 4 vCPUs (AMD EPYC).", "Our DFT code, r²SCAN DFPT Γ-point phonons, permittivity and Born charges with their ground state (6 atoms, 120 k-points, further k-points of its own for the field's response): 9 s on 16 vCPUs (AMD EPYC).", "pydefect, finite-size charge corrections, 11 runs: 2 to 3 s each on 4 vCPUs, summing to 28 s.", "Its runs, timed or not, include those on the perfect crystal, and any on an element, but not those behind its hull of competing phases."]}}